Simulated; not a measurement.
{"formula": "Li2Tl2Se3S", "space_group": "C2", "property": "relaxed structure and formation energy", "method": {"name": "r²SCAN+rVV10", "program": "dft"}, "notes": ["A learned potential took the relaxation's first steps, and DFT finished it. No distortion of lower symmetry was looked for, except any that an order of spins or orbitals brings, so the crystal may be unstable against one.", "The values with spin–orbit coupling rest on a further run, with no atom moved. All the others leave it out.", "The hull is built from a list of measured and predicted phases of these elements, in the same method. Most of those were relaxed by a learned potential and then loosely by DFT, which in a few left the potential's cell as it was.", "Without spin–orbit coupling, which lowers free atoms of Tl, Pb, Bi and Po, the cohesive energy is too high.", "A label such as Se1 counts that element's sites, in the structure's order.", "The formation energy is relative to bcc Li, hcp Tl, trigonal Se and orthorhombic S₈.", "Our list of phases has no other structure of this formula, so none was compared.", "The gap in r²SCAN+rVV10 is typically 20 to 30% too narrow, by our tests."], "values": {"formation_energy_eV_per_atom": -0.726, "energy_above_hull_meV_per_atom": 26, "cohesive_energy_eV_per_atom": 3.12, "band_gap_eV": 1.21, "gap_is_direct": true, "least_direct_gap_eV": 1.21, "density_g_per_cm3": 5.55, "volume_Å3_per_atom": 25.85, "magnetic_order": "none", "formation_energy_with_spin_orbit_eV_per_atom": -0.722, "band_gap_with_spin_orbit_eV": 1.15, "least_direct_gap_with_spin_orbit_eV": 1.15, "dimensions_of_bonding": 3, "is_polar": true, "nearest_neighbours_Å": {"Li–S": 2.4, "Li–Se": 2.53, "Tl–S": 2.56}, "neighbours": {"Li": "1 S at 2.40 Å and 3 Se at 2.53 Å [LiSSe₃ tetrahedron, angles 103 to 116°]", "Tl": "1 S at 2.56 Å and 3 Se (1 at 2.65 and 2 at 2.66 Å) [TlSSe₃ tetrahedron]", "Se1": "2 Li at 2.53 Å and 2 Tl at 2.66 Å", "Se2": "2 Li at 2.53 Å and 2 Tl at 2.65 and 2.66 Å", "S": "2 Li at 2.40 Å and 2 Tl at 2.56 Å"}, "shortest_distances_of_other_pairs_Å": {"Li–Li": 3.93}, "lowest_mixture_of_other_formulas": [{"formula": "TlSe", "space_group": "I4/mcm", "share_of_atoms": 0.5, "formation_energy_eV_per_atom": -0.371, "structure_is_from": "the Materials Project"}, {"formula": "Li2S", "space_group": "Fm-3m", "share_of_atoms": 0.375, "formation_energy_eV_per_atom": -1.511, "structure_is_from": "the Materials Project"}, {"formula": "Se", "share_of_atoms": 0.125}], "energy_above_that_mixture_meV_per_atom": 26}, "structure": {"cell": {"a": 13.206, "b": 5.95, "c": 5.856, "beta": 116.01}, "sites": [["Li", "4c", 0.1175, 0, 0.8524], ["Tl", "4c", 0.1254, 0.4847, 0.3775], ["Se", "2a", 0, 0.7581, 0], ["Se", "4c", 0.2499, 0.7366, 0.7774], ["S", "2b", 0, 0.231, 0.5]], "relaxed_in": "r²SCAN+rVV10", "before_relaxation": {"source": "a calculated one from the Open Quantum Materials Database", "space_group": "C2", "cell": {"a": 13.374, "b": 6.032, "c": 5.963, "beta": 116.02}, "sites": [["Li", "4c", 0.1178, 0, 0.8537], ["Tl", "4c", 0.1248, 0.4831, 0.378], ["Se", "2a", 0, 0.7561, 0], ["Se", "4c", 0.2497, 0.7359, 0.776], ["S", "2b", 0, 0.2283, 0.5]]}}, "notes_on_the_results": {"notes": ["Through its 3 Se and 1 S, Li shares corners with 4 Li (Li–S/Se–Li 110 to 118°) and 8 Tl. Through its 3 Se and 1 S, Tl shares corners with 8 Li and 4 Tl (Tl–S/Se–Tl 104 to 108°).", "No moments survive from a start with parallel spins.", "The band gap is direct, at Γ."], "on_the_method": {"known_error": "On compounds with a large volume per atom in our tests, it missed measured formation enthalpies by 0.06 eV per atom and volumes by 1.7% on average. Its competing phases and elements may have used any of our builds. Put on one zero, their energies agreed within 0.13 meV per atom in nine of ten, but about one magnetic run in fifty ended in another state."}}, "run_times": {"relaxation_and_ground_state": ["The learned potential PET-MAD, first guess at the structure, which DFT may not use (8 atoms): 14 s on 4 vCPUs (AMD EPYC).", "r²SCAN+rVV10 single point, 3 runs (8 atoms): from 12 s (48 k-points, spin-polarised) to 27 s (200 k-points) on 4 vCPUs, summing to 53 s.", "r²SCAN+rVV10 relaxation (8 atoms, 48 k-points, 5 steps): 24 s on 4 vCPUs (Intel Xeon).", "r²SCAN+rVV10 single point with band energies (8 atoms, 48 k-points, bands at 106 k-points): 12 s on 16 vCPUs (Intel Xeon).", "r²SCAN+rVV10 single point with band energies (8 atoms, 48 k-points, bands at 5 k-points): 13 s on 4 vCPUs (Intel Xeon).", "r²SCAN+rVV10+SOC single point with band energies (8 atoms, 32 k-points, bands at 10 k-points): 9 s on 16 vCPUs (Intel Xeon).", "Together these used 13 vCPU-minutes."]}}